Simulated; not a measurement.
{"material": "Ru(0001) on TiO₂(101) (rutile structure)", "family": "metal films on oxides and halides", "design": {"metal": "Ru(0001)", "substrate": "TiO2(101)"}, "interface": "Ru(0001) on TiO₂(101) (rutile structure)", "metal_structure": "hcp", "model": "A clean film on a clean face, at 0 K. It is strained to a common cell with at least six of its atoms to a layer, and never to a smaller one or a multiple of that, even where the two lattices match, so it usually meets the face at many different sites. The work of adhesion is the work to part them, or twice the metal's surface energy if that is less. The contact angle follows from it by the Young–Dupré equation.", "method": "r²SCAN+rVV10 with PAW at 450 eV, in the DFT code. The learned potential PET-MAD searched for the face's reconstruction and the film's placing, and DFT relaxed the lowest that it found, with the ceramic's lower half held and the film's outer layers rigid. There is no dipole correction. Each material's crystal and surface energy, and an insulator's band edges, were calculated once beforehand, and aren't among this design's timed runs.", "check_against_measurements": {"summary": "The work of adhesion was compared with published wetting, mostly read at second hand (Harding 1970, Ogino 1973, Li 1992, Gladkikh 2015, and others). Nearly all is of liquid drops, whose works were divided by 0.78, the median ratio of the liquids' measured tensions to the calculated surface energies. On 46 pairs, changes were 0.73 J/m² off, against 0.84 for predicting none, but changes of substrate alone were no better than predicting none, and Fe, Co and Ni on silica came out about 1 J/m² too low. So the least change is supported only for a change of metal. A single contact angle, fitted to all pairs, does better, at 0.60. Pairs that reacted in the laboratory were left out, though some are allowed here, such as Ti on MgO. The angle was not scored, and the height and the barrier are unchecked. Three pairs that were found later, on Y₂O₃ and BaTiO₃, were missed by 0.4 to 0.6 J/m², and leave those figures nearly as they are. Only 16 of the listed crystals were compared, so the rest are unchecked, as are films of Sb, Bi and compounds.", "properties": {"work of adhesion": {"bar": "missed, with an error in a change of 0.73 J/m² where at most 0.45 was allowed, and 73% of signs right where 80% were needed", "least_change_taken_as_resolved": "0.8 J/m²"}}, "failed": {"a work of adhesion's change between two substrates": "an error in a change of 0.68 J/m², against a bar of 0.45 and 0.60 for predicting no change"}}, "known_limit": "The work to part is the strained film's, while the metal's surface energy is the unstrained one. The contact angle, the cap on the work of adhesion and any interface energy therefore mix the two, and may be biased where the strain changes the film's area by over 5%, as it does in this cell. The size of that bias wasn't calculated.", "warnings": ["A barrier below about 1 eV may be no barrier at all, since r²SCAN's Fermi level stops near its own conduction edge, which lies up to 0.8 eV below HSE06's.", "There is no Hubbard U, and no spin unless the metal is a magnet, so electrons that pass to the oxide's cations are poorly described."], "work_of_adhesion_J_per_m2": 1.74, "work_to_part_J_per_m2": 1.74, "work_to_part_before_sides_relax_J_per_m2": 2.48, "work_to_part_by_PET_MAD_J_per_m2": 1.17, "given_back_as_sides_relax_J_per_m2": {"film": 0.1, "ceramic": 0.64}, "contact_angle_degrees": 118, "metal_surface_energy_J_per_m2": 3.24, "ceramic_surface_energy_mean_of_both_faces_J_per_m2": 1.44, "first_layer_above_highest_ceramic_atom_angstrom": 1.76, "first_layer_to_nearest_ceramic_atom": {"Ru–O": {"least_angstrom": 2.02, "mean_angstrom": 2.35, "film_atoms": 15, "film_atoms_near_the_least": 11, "near_means_within_angstrom": 0.35}, "Ru–Ti": {"least_angstrom": 2.71, "mean_angstrom": 2.99, "film_atoms": 15, "film_atoms_near_the_least": 9, "near_means_within_angstrom": 0.35}}, "in_the_top_angstrom_of_a_cell_of_the_bare_face": "2 O and 2 Ti", "area_angstrom2": 99.9, "film_principal_strains": [0.0605, -0.0016], "angle_as_laid_between_film_shortest_in_plane_bond_and_face_shortest_repeat_degrees": 7.5, "k_mesh": [4, 2, 1], "electron_barrier_with_HSE06_edges_eV": 0.75, "ceramic_HSE06_gap_on_its_mesh_eV": 3.39, "barrier_range_over_the_middle_atoms_eV": 0.66, "barrier_definition": "The bulk's HSE06 conduction edge, lined up on the electrostatic potential at the slab's middle atoms, less the slab's r²SCAN+rVV10 Fermi level. The range is the span of those atoms' line-ups. That span is between single sites of a thin, relaxed slab, and isn't the mean's error. In 173 test designs the innermost atoms alone moved the mean by at most about 0.25 eV.", "bulk_HSE06_and_r2SCAN_edges_seconds_on_16_CPUs": 7, "structure_relaxed_by_PET_MAD": {"cell_angstrom": [[-5.452, 4.583, 0.0], [-10.903, -9.167, 0.0], [0.0, 0.0, 28.084]], "elements": ["O", "O", "O", "O", "O", "O", "O", "O", "Ti", "Ti", "Ti", "Ti", "Ti", "Ti", "Ti", "Ti", "O", "O", "O", "O", "O", "O", "O", "O", "O", "O", "O", "O", "O", "O", "O", "O", "Ti", "Ti", "Ti", "Ti", "Ti", "Ti", "Ti", "Ti", "O", "O", "O", "O", "O", "O", "O", "O", "O", "O", "O", "O", "O", "O", "O", "O", "Ti", "Ti", "Ti", "Ti", "Ti", "Ti", "Ti", "Ti", "O", "O", "O", "O", "O", "O", "O", "O", "O", "O", "O", "O", "O", "O", "O", "O", "Ti", "Ti", "Ti", "Ti", "Ti", "Ti", "Ti", "Ti", "O", "O", "O", "O", "O", "O", "O", "O", "Ru", "Ru", "Ru", "Ru", "Ru", "Ru", "Ru", "Ru", "Ru", "Ru", "Ru", "Ru", "Ru", "Ru", "Ru", "Ru", "Ru", "Ru", "Ru", "Ru", "Ru", "Ru", "Ru", "Ru", "Ru", "Ru", "Ru", "Ru", "Ru", "Ru", "Ru", "Ru", "Ru", "Ru", "Ru", "Ru", "Ru", "Ru", "Ru", "Ru", "Ru", "Ru", "Ru", "Ru", "Ru", "Ru", "Ru", "Ru", "Ru", "Ru", "Ru", "Ru", "Ru", "Ru", "Ru", "Ru", "Ru", "Ru", "Ru", "Ru"], "positions_angstrom": [[-9.826, -1.323, 5.5], [-9.826, -5.907, 5.5], [-4.374, 3.26, 5.5], [-4.374, -1.323, 5.5], [-7.1, -0.968, 5.5], [-7.1, -5.552, 5.5], [-12.551, -5.552, 5.5], [-1.648, -0.968, 5.5], [-8.551, -4.825, 6.308], [-14.002, -4.825, 6.308], [-3.099, -0.242, 6.308], [-8.551, -0.242, 6.308], [-5.825, -2.05, 6.308], [-11.277, -2.05, 6.308], [-11.277, -6.633, 6.308], [-5.825, 2.534, 6.308], [-7.477, -3.198, 6.947], [-12.928, -3.198, 6.947], [-2.025, 1.386, 6.947], [-7.477, 1.386, 6.947], [-10.203, -3.677, 6.947], [-10.203, -8.261, 6.947], [-4.751, 0.906, 6.947], [-4.751, -3.677, 6.947], [-5.959, -1.374, 7.987], [-11.411, -1.374, 7.987], [-11.411, -5.957, 7.987], [-5.959, 3.21, 7.987], [-8.685, -0.918, 7.987], [-8.685, -5.501, 7.987], [-14.137, -5.501, 7.987], [-3.234, -0.918, 7.987], [-10.287, -4.426, 8.648], [-15.739, -4.426, 8.648], [-4.836, 0.157, 8.648], [-10.287, 0.157, 8.648], [-7.561, -2.449, 8.649], [-13.013, -2.449, 8.649], [-13.013, -7.032, 8.649], [-7.561, 2.135, 8.649], [-9.074, -3.189, 9.462], [-14.526, -3.189, 9.462], [-3.622, 1.395, 9.462], [-9.074, 1.395, 9.462], [-6.348, -3.686, 9.462], [-11.8, -3.686, 9.462], [-11.8, -8.27, 9.462], [-6.348, 0.897, 9.462], [-7.532, -1.401, 10.462], [-7.547, -5.997, 10.47], [-13.009, -6.01, 10.453], [-2.095, -1.423, 10.481], [-10.274, -0.854, 10.466], [-10.283, -5.465, 10.472], [-4.825, 3.706, 10.443], [-4.812, -0.882, 10.494], [-6.392, -4.71, 11.195], [-11.794, -4.742, 11.162], [-0.87, -0.077, 11.225], [-6.264, 0.04, 11.264], [-9.018, -2.136, 11.176], [-9.002, -6.944, 11.279], [-3.663, 2.38, 11.226], [-3.61, -2.196, 11.196], [-10.729, -3.145, 11.869], [-10.683, -7.755, 11.978], [-5.232, 1.428, 11.962], [-5.227, -3.192, 11.987], [-7.978, -3.678, 11.964], [-13.43, -3.719, 11.965], [-2.5, 0.876, 11.954], [-7.96, 0.869, 11.962], [-9.166, -1.434, 12.982], [-9.117, -6.048, 13.012], [-14.563, -5.952, 12.905], [-3.682, -1.462, 13.029], [-6.405, -0.895, 13.016], [-11.899, -0.831, 12.968], [-11.851, -5.463, 12.979], [-6.368, 3.761, 12.959], [-8.176, -4.476, 13.614], [-13.494, -4.61, 13.818], [-2.584, 0.045, 13.601], [-8.052, 0.04, 13.62], [-10.889, -2.379, 13.467], [-10.796, -6.873, 13.636], [-5.247, 2.37, 13.832], [-5.34, -2.369, 13.589], [-6.892, -3.209, 14.515], [-12.412, -3.129, 14.311], [-12.288, -7.752, 14.506], [-6.796, 1.462, 14.305], [-9.762, -3.767, 14.303], [-15.105, -3.74, 14.523], [-4.045, 0.951, 14.277], [-9.551, 0.807, 14.54], [-19.789, -6.122, 16.345], [-17.634, -4.33, 16.276], [-15.262, -2.559, 16.272], [-13.129, -0.779, 16.377], [-10.964, 1.218, 16.176], [-17.326, -7.133, 16.238], [-15.063, -5.194, 16.124], [-12.706, -3.41, 16.297], [-10.623, -1.641, 16.392], [-19.412, -8.953, 16.323], [-20.181, -3.431, 16.285], [-17.945, -1.733, 16.155], [-15.583, 0.275, 16.253], [-13.472, 2.11, 16.281], [-22.308, -5.267, 16.339], [-20.366, -7.679, 18.358], [-18.148, -5.849, 18.328], [-15.986, -4.032, 18.325], [-13.802, -2.226, 18.348], [-11.562, -0.299, 18.364], [-17.818, -8.594, 18.357], [-15.632, -6.732, 18.279], [-13.441, -4.974, 18.254], [-11.234, -3.159, 18.34], [-9.037, -1.258, 18.346], [-20.71, -4.893, 18.35], [-18.555, -3.102, 18.314], [-16.343, -1.26, 18.248], [-14.131, 0.571, 18.326], [-11.974, 2.376, 18.304], [-19.723, -6.175, 20.456], [-17.542, -4.342, 20.456], [-15.362, -2.508, 20.456], [-13.181, -0.675, 20.456], [-11.0, 1.158, 20.456], [-17.179, -7.092, 20.456], [-14.998, -5.258, 20.456], [-12.817, -3.425, 20.456], [-10.637, -1.592, 20.456], [-19.359, -8.925, 20.456], [-20.086, -3.425, 20.456], [-17.906, -1.592, 20.456], [-15.725, 0.242, 20.456], [-13.544, 2.075, 20.456], [-22.267, -5.258, 20.456], [-20.328, -7.703, 22.584], [-18.148, -5.869, 22.584], [-15.967, -4.036, 22.584], [-13.787, -2.203, 22.584], [-11.606, -0.369, 22.584], [-17.784, -8.619, 22.584], [-15.604, -6.786, 22.584], [-13.423, -4.953, 22.584], [-11.242, -3.119, 22.584], [-9.062, -1.286, 22.584], [-20.692, -4.953, 22.584], [-18.511, -3.119, 22.584], [-16.331, -1.286, 22.584], [-14.15, 0.547, 22.584], [-11.969, 2.381, 22.584]]}, "structure_relaxed_by_DFT": {"cell_angstrom": [[-5.452, 4.583, 0.0], [-10.903, -9.167, 0.0], [0.0, 0.0, 28.084]], "elements": ["O", "O", "O", "O", "O", "O", "O", "O", "Ti", "Ti", "Ti", "Ti", "Ti", "Ti", "Ti", "Ti", "O", "O", "O", "O", "O", "O", "O", "O", "O", "O", "O", "O", "O", "O", "O", "O", "Ti", "Ti", "Ti", "Ti", "Ti", "Ti", "Ti", "Ti", "O", "O", "O", "O", "O", "O", "O", "O", "O", "O", "O", "O", "O", "O", "O", "O", "Ti", "Ti", "Ti", "Ti", "Ti", "Ti", "Ti", "Ti", "O", "O", "O", "O", "O", "O", "O", "O", "O", "O", "O", "O", "O", "O", "O", "O", "Ti", "Ti", "Ti", "Ti", "Ti", "Ti", "Ti", "Ti", "O", "O", "O", "O", "O", "O", "O", "O", "Ru", "Ru", "Ru", "Ru", "Ru", "Ru", "Ru", "Ru", "Ru", "Ru", "Ru", "Ru", "Ru", "Ru", "Ru", "Ru", "Ru", "Ru", "Ru", "Ru", "Ru", "Ru", "Ru", "Ru", "Ru", "Ru", "Ru", "Ru", "Ru", "Ru", "Ru", "Ru", "Ru", "Ru", "Ru", "Ru", "Ru", "Ru", "Ru", "Ru", "Ru", "Ru", "Ru", "Ru", "Ru", "Ru", "Ru", "Ru", "Ru", "Ru", "Ru", "Ru", "Ru", "Ru", "Ru", "Ru", "Ru", "Ru", "Ru", "Ru"], "positions_angstrom": [[-9.826, -1.323, 5.5], [-9.826, -5.907, 5.5], [-4.374, 3.26, 5.5], [-4.374, -1.323, 5.5], [-7.1, -0.968, 5.5], [-7.1, -5.552, 5.5], [-12.551, -5.552, 5.5], [-1.648, -0.968, 5.5], [-8.551, -4.825, 6.308], [-14.002, -4.825, 6.308], [-3.099, -0.242, 6.308], [-8.551, -0.242, 6.308], [-5.825, -2.05, 6.308], [-11.277, -2.05, 6.308], [-11.277, -6.633, 6.308], [-5.825, 2.534, 6.308], [-7.477, -3.198, 6.947], [-12.928, -3.198, 6.947], [-2.025, 1.386, 6.947], [-7.477, 1.386, 6.947], [-10.203, -3.677, 6.947], [-10.203, -8.261, 6.947], [-4.751, 0.906, 6.947], [-4.751, -3.677, 6.947], [-5.959, -1.374, 7.987], [-11.411, -1.374, 7.987], [-11.411, -5.957, 7.987], [-5.959, 3.21, 7.987], [-8.685, -0.918, 7.987], [-8.685, -5.501, 7.987], [-14.137, -5.501, 7.987], [-3.234, -0.918, 7.987], [-10.287, -4.426, 8.648], [-15.739, -4.426, 8.648], [-4.836, 0.157, 8.648], [-10.287, 0.157, 8.648], [-7.561, -2.449, 8.649], [-13.013, -2.449, 8.649], [-13.013, -7.032, 8.649], [-7.561, 2.135, 8.649], [-9.074, -3.189, 9.462], [-14.526, -3.189, 9.462], [-3.622, 1.395, 9.462], [-9.074, 1.395, 9.462], [-6.348, -3.686, 9.462], [-11.8, -3.686, 9.462], [-11.8, -8.27, 9.462], [-6.348, 0.897, 9.462], [-7.536, -1.406, 10.434], [-7.54, -5.996, 10.424], [-12.994, -6.002, 10.418], [-2.092, -1.422, 10.435], [-10.27, -0.858, 10.438], [-10.273, -5.463, 10.436], [-4.822, 3.699, 10.398], [-4.808, -0.882, 10.444], [-6.388, -4.675, 11.222], [-11.795, -4.709, 11.178], [-0.895, -0.117, 11.191], [-6.291, 0.003, 11.253], [-9.041, -2.17, 11.211], [-9.0, -6.886, 11.241], [-3.658, 2.354, 11.219], [-3.638, -2.211, 11.214], [-10.697, -3.159, 11.879], [-10.671, -7.773, 11.915], [-5.22, 1.419, 11.929], [-5.2, -3.195, 11.959], [-7.951, -3.677, 11.954], [-13.417, -3.712, 11.917], [-2.476, 0.9, 11.927], [-7.944, 0.883, 11.94], [-9.155, -1.411, 12.977], [-9.128, -6.058, 12.972], [-14.574, -5.93, 12.86], [-3.675, -1.408, 12.964], [-6.387, -0.901, 12.972], [-11.888, -0.861, 12.938], [-11.871, -5.486, 12.962], [-6.372, 3.744, 12.928], [-8.151, -4.527, 13.663], [-13.519, -4.58, 13.725], [-2.581, 0.04, 13.585], [-8.014, 0.018, 13.606], [-10.879, -2.379, 13.542], [-10.797, -6.922, 13.538], [-5.243, 2.373, 13.786], [-5.329, -2.394, 13.624], [-6.89, -3.155, 14.428], [-12.439, -3.141, 14.257], [-12.274, -7.748, 14.463], [-6.751, 1.423, 14.278], [-9.772, -3.836, 14.246], [-15.117, -3.741, 14.475], [-4.021, 0.982, 14.247], [-9.482, 0.932, 14.47], [-19.834, -6.175, 16.26], [-17.615, -4.297, 16.22], [-15.309, -2.573, 16.249], [-13.131, -0.736, 16.298], [-11.023, 1.177, 16.233], [-17.339, -7.15, 16.216], [-15.058, -5.186, 16.098], [-12.733, -3.376, 16.257], [-10.644, -1.608, 16.316], [-19.432, -8.945, 16.264], [-20.182, -3.447, 16.252], [-17.974, -1.727, 16.139], [-15.607, 0.315, 16.215], [-13.504, 2.056, 16.241], [-22.325, -5.253, 16.265], [-20.366, -7.669, 18.31], [-18.189, -5.838, 18.262], [-16.005, -4.033, 18.284], [-13.812, -2.18, 18.288], [-11.611, -0.336, 18.325], [-17.834, -8.597, 18.298], [-15.65, -6.73, 18.243], [-13.465, -4.97, 18.22], [-11.24, -3.109, 18.289], [-9.072, -1.266, 18.278], [-20.735, -4.922, 18.268], [-18.554, -3.092, 18.266], [-16.365, -1.252, 18.212], [-14.154, 0.558, 18.282], [-11.995, 2.408, 18.26], [-19.748, -6.174, 20.352], [-17.568, -4.341, 20.352], [-15.387, -2.507, 20.352], [-13.206, -0.674, 20.352], [-11.026, 1.159, 20.352], [-17.204, -7.091, 20.352], [-15.023, -5.257, 20.352], [-12.843, -3.424, 20.352], [-10.662, -1.591, 20.352], [-19.385, -8.924, 20.352], [-20.112, -3.424, 20.352], [-17.931, -1.591, 20.352], [-15.75, 0.243, 20.352], [-13.57, 2.076, 20.352], [-22.292, -5.257, 20.352], [-20.354, -7.702, 22.48], [-18.173, -5.868, 22.48], [-15.992, -4.035, 22.48], [-13.812, -2.202, 22.48], [-11.631, -0.368, 22.48], [-17.81, -8.618, 22.48], [-15.629, -6.785, 22.48], [-13.448, -4.952, 22.48], [-11.268, -3.118, 22.48], [-9.087, -1.285, 22.48], [-20.717, -4.952, 22.48], [-18.537, -3.118, 22.48], [-16.356, -1.285, 22.48], [-14.175, 0.548, 22.48], [-11.995, 2.382, 22.48]]}, "run_times": ["search of a film's placings with PET-MAD (156 atoms): 126 s on 16 vCPUs (AMD EPYC).", "r²SCAN+rVV10 relaxation of a slab, 5 runs (60 to 156 atoms): 74 to 2,850 s each on 16 vCPUs (AMD EPYC, Intel Xeon).", "r²SCAN+rVV10 levels of a slab (156 atoms): 139 s on 16 vCPUs (AMD EPYC)."]}